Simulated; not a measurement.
{"formula": "Sc5Ni6Al", "space_group": "Immm", "property": "Bader charges", "method": {"name": "r²SCAN, with Bader's analysis of the density", "program": "our DFT code", "known_error": "In our tests on over 100 crystals, our DFT code's and VASP's mean charges of an element differed by 0.01 e in the median, and by about 0.3 e at most, in perchlorates, where our DFT code's match a calculation with all the electrons."}, "notes": ["Sites are numbered by element in the order of the structure's list, and are given only where an element's atoms differ by 0.05 e or more.", "A Bader charge is not an oxidation state: in a salt it's usually smaller, and in an alloy it also counts how the atoms share the space.", "Our own script averages the atoms' charges, and gives any maximum of the density on a bond between two like atoms of a non-metal or metalloid to those atoms.", "Electrons between the atoms, as in an electride, count as an atom's unless the density has a maximum there."], "values": {"mean_charges_e": {"Sc": 1.49, "Ni": -1.43, "Al": 1.15}, "charges_of_unlike_sites_e": {"Ni1": -1.36, "Ni2": -1.46}, "mean_basin_volumes_Å3": {"Sc": 10.5, "Ni": 19.4, "Al": 10.1}}, "structure": {"cell": {"a": 4.381, "b": 6.196, "c": 13.185}, "sites": [["Sc", "2a", 0, 0, 0], ["Sc", "4i", 0, 0, 0.3379], ["Sc", "4j", 0.5, 0, 0.1686], ["Ni", "4h", 0, 0.2454, 0.5], ["Ni", "8l", 0, 0.2555, 0.1616], ["Al", "2d", 0.5, 0, 0.5]], "relaxed_in": "r²SCAN", "starting_structure": "a calculated one from the Alexandria database"}, "ground_state": {"method": "r²SCAN", "program": "our DFT code", "energy_above_hull_meV_per_atom": 45, "magnetic_order": "none"}, "run_times": {"this_property": ["Our DFT code, r²SCAN single point with Bader charges (12 atoms, 480 k-points): 56 s on 4 vCPUs (Intel Xeon)."]}}